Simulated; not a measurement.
{"formula": "Ca2Ni2Si", "space_group": "C2/c", "property": "relaxed structure and formation energy", "method": {"name": "r²SCAN", "program": "dft", "known_error": "On alloys and other crystals with few anions or none in our tests, it missed measured formation enthalpies by 0.05 eV per atom and volumes by 1.5% on average. Its competing phases and elements may have used any of our builds. Put on one zero, their energies agreed within 0.13 meV per atom in nine of ten, but about one magnetic run in fifty ended in another state."}, "notes": ["A learned potential took the relaxation's first steps, and DFT finished it. No distortion of lower symmetry was looked for, except any that an order of spins or orbitals brings, so the crystal may be unstable against one.", "The hull is built from a list of measured and predicted phases of these elements, in the same method. Most of those were relaxed by a learned potential and then loosely by DFT, which in a few left the potential's cell as it was.", "In our tests the cohesive energies of 22 transition metals missed by 0.4 eV per atom on average, and a compound carries its elements' errors in proportion.", "The states at the Fermi level are averaged over about 0.1 eV.", "The formation energy is relative to fcc Ca, ferromagnetic fcc Ni and diamond Si.", "Our list of phases has no other structure of this formula, so none was compared."], "values": {"formation_energy_eV_per_atom": -0.424, "energy_above_hull_meV_per_atom": 19, "cohesive_energy_eV_per_atom": 4.05, "band_gap_eV": 0.0, "states_at_fermi_level_per_eV_per_atom": 0.51, "unenhanced_sommerfeld_coefficient_mJ_per_K2_per_mol_of_atoms": 1.2, "density_g_per_cm3": 4.03, "volume_Å3_per_atom": 18.58, "magnetic_order": "none", "dimensions_of_bonding": 3, "is_polar": false, "nearest_neighbours_Å": {"Ni–Si": 2.31, "Ca–Ni": 2.91}, "neighbours": {"Ca": "6 Ni at 2.91 to 3.05 Å, 4 Si at 3.12 to 3.46 Å and 5 Ca at 3.40 to 3.53 Å", "Ni": "2 Si at 2.31 and 2.34 Å, 2 Ni at 2.56 and 2.80 Å and 6 Ca at 2.91 to 3.05 Å", "Si": "4 Ni (2 at 2.31 and 2 at 2.34 Å) and 8 Ca at 3.12 to 3.46 Å"}, "shortest_distances_of_other_pairs_Å": {"Si–Si": 3.87}, "lowest_mixture_of_other_formulas": [{"formula": "CaNi2Si", "space_group": "P6_3/mmc", "share_of_atoms": 0.64, "formation_energy_eV_per_atom": -0.546, "structure_is_from": "the Materials Project"}, {"formula": "Ca6Ni2Si", "space_group": "P-3m1", "share_of_atoms": 0.36, "formation_energy_eV_per_atom": -0.259, "structure_is_from": "our own calculations"}], "energy_above_that_mixture_meV_per_atom": 19}, "structure": {"cell": {"a": 9.156, "b": 5.54, "c": 7.461, "beta": 100.94}, "sites": [["Ca", "8f", 0.1538, 0.1181, 0.1535], ["Ni", "8f", 0.1177, 0.3741, 0.5038], ["Si", "4e", 0, 0.5938, 0.25]], "relaxed_in": "r²SCAN", "before_relaxation": {"source": "a calculated one from the Alexandria database", "space_group": "C2/c", "cell": {"a": 9.229, "b": 5.591, "c": 7.46, "beta": 101.01}, "sites": [["Ca", "8f", 0.153, 0.1202, 0.1528], ["Ni", "8f", 0.1195, 0.3729, 0.5031], ["Si", "4e", 0, 0.6011, 0.25]]}}, "notes_on_the_results": {"notes": ["The relaxed crystal is itself among the listed phases, one from Alexandria.", "No lower state came from starting with parallel or opposed spins."]}, "run_times": {"relaxation_and_ground_state": ["The learned potential PET-OMat, first guess at the structure, which DFT may not use (10 atoms): 6 s on 4 vCPUs (AMD EPYC).", "r²SCAN single point, 2 runs (10 atoms): 24 s (192 k-points, light settings) and 26 s (48 k-points, spin-polarised) on 4 vCPUs (Intel Xeon).", "r²SCAN single point, 9 runs: from 8 s (10 atoms, 192 k-points, spin-polarised, light settings) to 15 s (20 atoms, 96 k-points, spin-polarised, light settings) on 16 vCPUs (AMD EPYC), summing to 1.7 min.", "r²SCAN relaxation (10 atoms, 196 k-points, 5 steps): 11 s on 16 vCPUs (AMD EPYC).", "r²SCAN single point with band energies (10 atoms, 288 k-points, bands at 320 k-points): 10 s on 16 vCPUs (AMD EPYC).", "Together these used 37 vCPU-minutes."]}}